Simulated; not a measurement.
{"formula": "Na8As2Te", "space_group": "Immm", "property": "relaxed structure and formation energy", "method": {"name": "r²SCAN+rVV10", "program": "dft"}, "notes": ["A learned potential took the relaxation's first steps, and DFT finished it. No distortion of lower symmetry was looked for, except any that an order of spins or orbitals brings, so the crystal may be unstable against one.", "The values with spin–orbit coupling rest on a further run, with no atom moved. All the others leave it out.", "The hull is built from a list of measured and predicted phases of these elements, in the same method. Most of those were relaxed by a learned potential and then loosely by DFT, which in a few left the potential's cell as it was.", "A label such as Na1 counts that element's sites, in the structure's order.", "The formation energy is relative to bcc Na, grey As and trigonal Te.", "Our list of phases has no other structure of this formula, so none was compared.", "Without spin–orbit coupling, a narrow gap in r²SCAN+rVV10 of a compound of Sb, Te, Hg or Tl can be too wide as well as too narrow."], "structure": {"cell": {"a": 4.916, "b": 7.331, "c": 14.881}, "sites": [["Na", "4g", 0, 0.2998, 0], ["Na", "4i", 0, 0, 0.1706], ["Na", "8l", 0, 0.2241, 0.3378], ["As", "4j", 0.5, 0, 0.3199], ["Te", "2b", 0, 0.5, 0.5]], "relaxed_in": "r²SCAN+rVV10", "before_relaxation": {"source": "a calculated one from the Alexandria database", "space_group": "Immm", "cell": {"a": 4.986, "b": 7.481, "c": 15.099}, "sites": [["Na", "4g", 0, 0.2997, 0], ["Na", "4i", 0, 0, 0.1701], ["Na", "8l", 0, 0.2239, 0.3382], ["As", "4j", 0.5, 0, 0.32], ["Te", "2b", 0, 0.5, 0.5]]}}, "values": {"formation_energy_eV_per_atom": -0.677, "energy_above_hull_meV_per_atom": 19, "cohesive_energy_eV_per_atom": 2.29, "band_gap_eV": 0.86, "gap_is_direct": false, "least_direct_gap_eV": 0.92, "density_g_per_cm3": 2.86, "volume_Å3_per_atom": 24.38, "magnetic_order": "none", "formation_energy_with_spin_orbit_eV_per_atom": -0.676, "band_gap_with_spin_orbit_eV": 0.85, "least_direct_gap_with_spin_orbit_eV": 0.89, "dimensions_of_bonding": 3, "is_polar": false, "nearest_neighbours_Å": {"Na–Na": 2.94, "Na–As": 2.97, "Na–Te": 3.15}, "neighbours": {"Na1": "7 Na (1 at 2.94, 2 at 3.36 and 4 at 3.45 Å), 2 As at 3.06 Å and 2 Te at 3.30 Å [NaAs₂Te₂ tetrahedron, angles 96 to 123°]", "Na2": "8 Na (2 at 2.98, 4 at 3.19 and 2 at 3.36 Å), 2 As at 3.31 Å and 2 Te at 3.53 Å [2 more As at 3.67 Å]", "Na3": "3 As (2 at 2.97 and 1 at 3.10 Å), 6 Na at 2.98 to 3.45 Å and 1 Te at 3.15 Å [NaAs₃Te tetrahedron, angles 99 to 115°]", "As": "10 Na at 2.97 to 3.31 Å", "Te": "12 Na (4 at 3.15, 4 at 3.30 and 4 at 3.53 Å) [TeNa₁₂ cuboctahedron]"}, "lowest_mixture_of_other_formulas": [{"formula": "Na3As", "space_group": "P6_3/mmc", "share_of_atoms": 0.727, "formation_energy_eV_per_atom": -0.544, "structure_is_from": "the Materials Project"}, {"formula": "Na2Te", "space_group": "Fm-3m", "share_of_atoms": 0.273, "formation_energy_eV_per_atom": -1.104, "structure_is_from": "the Materials Project"}], "energy_above_that_mixture_meV_per_atom": 19}, "notes_on_the_results": {"notes": ["Through its 2 As and 2 Te, Na1 shares edges with 8 Na, and corners with 24 Na (Na–As/Te–Na 96 to 180°). Through its 2 As and 2 Te, Na2 shares edges with 11 Na, and corners with 18 Na (Na–As/Te–Na 121 to 180°). Through its 3 As and 1 Te, Na3 shares edges with 9 Na, and corners with 20 Na (Na–As/Te–Na 100 to 180°).", "The relaxed crystal is itself among the listed phases, one from Alexandria.", "No moments survive from a start with parallel spins.", "The band gap is indirect, from the zone-boundary point k = (0, 0, 1) to Γ. The least direct gap lies at Γ. Here k is in the reciprocal axes of the conventional cell."], "on_the_method": {"known_error": "On compounds with a large volume per atom in our tests, it missed measured formation enthalpies by 0.06 eV per atom and volumes by 1.7% on average. Its competing phases and elements may have used any of our builds. Put on one zero, their energies agreed within 0.13 meV per atom in nine of ten, but about one magnetic run in fifty ended in another state."}}, "run_times": {"relaxation_and_ground_state": ["The learned potential PET-MAD, first guess at the structure, which DFT may not use (11 atoms): 20 s on 4 vCPUs (Intel Xeon).", "r²SCAN+rVV10 single point, 3 runs (11 atoms): from 8 s (135 k-points) to 13 s (48 k-points) on 4 vCPUs (Intel Xeon), summing to 34 s.", "r²SCAN+rVV10 relaxation (11 atoms, 64 k-points, 5 steps): 5 s on 16 vCPUs (AMD EPYC).", "r²SCAN+rVV10 single point with band energies (11 atoms, 120 k-points, bands at 97 k-points): 11 s on 16 vCPUs (Intel Xeon).", "r²SCAN+rVV10 single point with band energies (11 atoms, 120 k-points, bands at 8 k-points): 15 s on 4 vCPUs (Intel Xeon).", "r²SCAN+rVV10+SOC single point with band energies (11 atoms, 48 k-points, bands at 9 k-points): 5 s on 16 vCPUs (AMD EPYC).", "Together these used 10 vCPU-minutes."]}}